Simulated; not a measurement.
{"formula": "YVPd6", "space_group": "P4/mmm", "property": "relaxed structure and formation energy", "method": {"name": "r²SCAN", "program": "dft", "known_error": "On magnetic metals in our tests, it missed measured formation enthalpies by 0.08 eV per atom and volumes by 2% on average. Its competing phases and elements may have used any of our builds. Put on one zero, their energies agreed within 0.13 meV per atom in nine of ten, but about one magnetic run in fifty ended in another state."}, "notes": ["A learned potential took the relaxation's first steps, and DFT finished it. No distortion of lower symmetry was looked for, except any that an order of spins or orbitals brings, so the crystal may be unstable against one.", "The hull is built from a list of measured and predicted phases of these elements, in the same method. Most of those were relaxed by a learned potential and then loosely by DFT, which in a few left the potential's cell as it was.", "In our tests the cohesive energies of 22 transition metals missed by 0.4 eV per atom on average, and a compound carries its elements' errors in proportion.", "The states at the Fermi level are averaged over about 0.1 eV.", "A label such as Pd1 counts that element's sites, in the structure's order.", "The formation energy is relative to hcp Y (ferromagnetic in r²SCAN, unlike the real metal; the moments lower that metal by about 40 meV per Y atom), bcc V and fcc Pd (ferromagnetic in r²SCAN, unlike the real metal; the moments lower that metal by about 10 meV per Pd atom).", "Our list of phases has no other structure of this formula, so none was compared.", "r²SCAN can give a metal moments that are too large, or that the real one lacks, and can choose the wrong order."], "values": {"formation_energy_eV_per_atom": -0.568, "energy_above_hull_meV_per_atom": 13, "cohesive_energy_eV_per_atom": 4.74, "band_gap_eV": 0.0, "states_at_fermi_level_per_eV_per_atom": 0.43, "unenhanced_sommerfeld_coefficient_mJ_per_K2_per_mol_of_atoms": 1.02, "density_g_per_cm3": 10.19, "volume_Å3_per_atom": 15.85, "magnetic_order": "antiferromagnetic", "kind_of_order_is_decided_in_this_method": true, "net_moment_μB_per_formula_unit": 0.0, "dimensions_of_bonding": 3, "is_polar": false, "nearest_neighbours_Å": {"Pd–Pd": 2.72, "V–Pd": 2.72, "Y–Pd": 2.82}, "neighbours": {"Y": "12 Pd (4 at 2.82 and 8 at 2.92 Å) [cuboctahedron]", "V": "12 Pd (8 at 2.72 and 4 at 2.82 Å) [cuboctahedron]", "Pd1": "4 Y at 2.82 Å and 8 Pd at 2.92 Å [cuboctahedron]", "Pd2": "8 Pd at 2.72 Å and 4 V at 2.82 Å [cuboctahedron]", "Pd3": "2 V at 2.72 Å, 8 Pd (2 at 2.72, 4 at 2.82 and 2 at 2.92 Å) and 2 Y at 2.92 Å [cuboctahedron]"}, "shortest_distances_of_other_pairs_Å": {"Y–V": 3.99, "Y–Y": 3.99, "V–V": 3.99}, "lowest_mixture_of_other_formulas": [{"formula": "VPd3", "space_group": "I4/mmm", "share_of_atoms": 0.5, "formation_energy_eV_per_atom": -0.278, "structure_is_from": "the Materials Project"}, {"formula": "YPd3", "space_group": "Pm-3m", "share_of_atoms": 0.5, "formation_energy_eV_per_atom": -0.883, "structure_is_from": "the Materials Project"}], "energy_above_that_mixture_meV_per_atom": 13}, "structure": {"cell": {"a": 3.988, "c": 7.972}, "sites": [["Y", "1a", 0, 0, 0], ["V", "1b", 0, 0, 0.5], ["Pd", "1c", 0.5, 0.5, 0], ["Pd", "1d", 0.5, 0.5, 0.5], ["Pd", "4i", 0, 0.5, 0.2676]], "relaxed_in": "r²SCAN", "before_relaxation": {"source": "a calculated one from the Alexandria database", "space_group": "P4/mmm", "cell": {"a": 4.015, "c": 8.017}, "sites": [["Y", "1a", 0, 0, 0], ["V", "1b", 0, 0, 0.5], ["Pd", "1c", 0.5, 0.5, 0], ["Pd", "1d", 0.5, 0.5, 0.5], ["Pd", "4i", 0, 0.5, 0.2695]]}}, "run_times": {"relaxation_and_ground_state": ["The learned potential PET-OMat, first guess at the structure, which DFT may not use (8 atoms): 12 s on 4 vCPUs (AMD EPYC).", "r²SCAN single point, 7 runs (8 atoms): from 10 s (384 k-points, light settings) to 30 s (648 k-points, spin-polarised) on 4 vCPUs (AMD EPYC), summing to 2.1 min.", "r²SCAN single point, 6 runs (16 atoms, spin-polarised): from 10 s (196 k-points, light settings) to 34 s (392 k-points) on 16 vCPUs (AMD EPYC), summing to 1.7 min.", "r²SCAN relaxation (8 atoms, 294 k-points, spin-polarised, 4 steps): 13 s on 16 vCPUs (AMD EPYC).", "r²SCAN single point (16 atoms, 392 k-points, spin-polarised): 3.1 min on 16 vCPUs (AMD EPYC).", "r²SCAN single point with band energies (16 atoms, 392 k-points, bands at 99 k-points, spin-polarised): 50 s on 16 vCPUs (AMD EPYC).", "Together these used 1.7 vCPU-hours."]}}